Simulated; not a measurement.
{"formula": "LaNi5", "space_group": "P6/mmm", "property": "relaxed structure and ground state", "method": {"name": "r²SCAN", "program": "VASP 6.6.1", "in_general": "The crystal is relaxed with density functional theory in VASP, a plane-wave PAW code, using r²SCAN, a meta-GGA functional, with spin. DFT starts from a learned potential's guess (PET-MAD or PET-OMat) where that lies near the starting structure, and from the starting structure too where the guess goes far. A few collinear magnetic orders are tried wherever a moment survives, and the relaxation keeps the starting symmetry unless such an order lowers it. All this is at 0 K, for perfectly ordered crystals, without zero-point energy, spin–orbit coupling, a Hubbard U or long-range dispersion forces. VASP gives the energies, forces and stresses, and our own optimiser moves the atoms and the cell, with the stress corrected for the finite cutoff.", "caveats": ["In our tests r²SCAN made most magnetic metals' net moments too large, a few by over half. A weak moment can be several times too large, and even a large one may not be real."]}, "notes": ["In our tests r²SCAN made most magnetic metals' net moments too large, a few by over half. A weak moment can be several times too large, and even a large one may not be real."], "structure": {"cell": {"a": 4.955, "c": 3.94}, "sites": [["La", "1a", 0, 0, 0], ["Ni", "2c", "1/3", "2/3", 0], ["Ni", "3g", 0.5, 0, 0.5]], "relaxed_in": "r²SCAN", "starting_structure": "a measured one from the Crystallography Open Database", "before_relaxation": {"space_group": "P6/mmm", "cell": {"a": 5.013, "c": 3.987}, "sites": [["La", "1a", 0, 0, 0], ["Ni", "2c", "1/3", "2/3", 0], ["Ni", "3g", 0.5, 0, 0.5]]}}, "values": {"volume_Å3_per_atom": 13.96, "density_g_per_cm3": 8.57, "formation_energy_eV_per_atom": -0.235, "cohesive_energy_eV_per_atom": 4.75, "band_gap_eV": 0.0, "magnetic_order": "ferromagnetic", "net_spin_moment_μB_per_formula_unit": 1.8, "largest_atomic_spin_moment_μB": 0.5}, "measured": ["Measured at an unlisted temperature: a = 5.013 Å and c = 3.987 Å (Kisi et al., Journal of Alloys and Compounds, 1992; COD 1000025). The relaxed volume is 3.5% smaller."], "notes_on_the_results": {"notes": ["Relaxed LaNi₅: space group P6/mmm, 6 atoms in the primitive cell, 13.96 Å³ per atom, 8.57 g/cm³", "Neighbours: La has 18 Ni (6 at 2.86 and 12 at 3.17 Å) and 2 La at 3.94 Å. Ni1 has 9 Ni (6 at 2.43 and 3 at 2.86 Å) and 3 La at 2.86 Å. Ni2 has 8 Ni (4 at 2.43 and 4 at 2.48 Å) and 4 La at 3.17 Å [icosahedron].", "Formation energy: −0.235 eV per atom, from double hcp La (space group P6_3/mmc) and ferromagnetic fcc Ni (space group Fm-3m).", "Magnetism: ferromagnetic, with a net moment of 1.80 μB per formula unit (μ₀M = 0.250 T). The moments within atomic spheres, whose radii are about 0.4 of each atom's shortest bond and so grow with it, are La −0.09, Ni1 0.39, Ni2 0.50 μB.", "This is the lowest state found from 11 collinear starts. On the structure relaxed from parallel spins, rougher runs with fewer k-points give the states these energies in meV per Ni, by the share of pairs that are opposed: parallel, 0; all of Ni2–Ni2 at 3.94 Å (0.4 μB on only 3/5 of the Ni), +26; 1/3 of Ni1–Ni1 at 2.86 Å and none of Ni2–Ni2 at 3.94 Å (0.3 μB on only 4/5 of the Ni), +26. With each relaxed and with the full k-points, the best other state lies 26 meV per Ni higher. The list leaves out the state without moments, which lies at +29.", "Band gap (r²SCAN): none, so it is a metal. The density of states at the Fermi level, averaged over about 0.1 eV, is 0.70 per eV per atom. Its spin polarisation is 56%, in favour of the minority spin."]}, "run_times": {"this_calculation": ["VASP, r²SCAN single point, 10 runs: from 2.3 min (6 atoms, 80 k-points, spin-polarised, light settings) to 2.4 h (12 atoms, 196 k-points, spin-polarised, light settings) on 4 vCPUs, summing to 3.7 h.", "VASP, r²SCAN single point, 7 runs (12 atoms, spin-polarised): from 57 min (196 k-points, light settings) to 2.7 h (320 k-points) on 16 vCPUs, summing to 12 h.", "The learned potential PET-OMat, finite-difference Hessian to precondition DFT's relaxation, 4 runs: from 8 s to 12 s (both of those: 12 atoms) on 4 vCPUs, summing to 39 s.", "VASP, r²SCAN relaxation, 3 runs (spin-polarised): from 14 min (6 atoms, 288 k-points, 6 steps) to 3.9 h (12 atoms, 320 k-points, 10 steps) on 16 vCPUs, summing to 5.3 h.", "VASP, r²SCAN relaxation, unfinished (12 atoms, 144 k-points, spin-polarised): 6.0 h on 16 vCPUs (AMD EPYC).", "VASP, r²SCAN single point with band energies (6 atoms, 640 k-points, bands at 136 k-points, spin-polarised): 10 min on 16 vCPUs (AMD EPYC).", "Together these used 389 vCPU-hours."]}}